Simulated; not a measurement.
{"formula": "VO", "space_group": "Pmmn", "property": "relaxed structure and ground state", "method": {"name": "revPBE", "program": "dft", "in_general": "The crystal is relaxed with density functional theory in a plane-wave PAW code, using revPBE, a GGA functional, with spin. DFT starts from a learned potential's guess (PET-MAD or PET-OMat) where that lies near the starting structure, and from the starting structure too where the guess goes far. A few collinear magnetic orders are tried wherever a moment survives, and the relaxation keeps the starting symmetry unless such an order lowers it. All this is at 0 K, for perfectly ordered crystals, without zero-point energy, spin–orbit coupling, a Hubbard U or long-range dispersion forces.", "caveats": ["Real VO has many of both its V and its O sites empty. This is the ideal structure, with none empty."]}, "structure": {"origin_choice": 2, "cell": {"a": 3.203, "b": 4.228, "c": 2.901}, "sites": [["V", "2a", 0.25, 0.25, 0.1901], ["O", "2b", 0.25, 0.75, 0.3006]], "relaxed_in": "revPBE", "starting_structure": "a calculated one from the Materials Project", "before_relaxation": {"space_group": "Fm-3m", "cell": {"a": 4.419}, "sites": [["V", "4a", 0, 0, 0], ["O", "4b", 0.5, 0.5, 0.5]]}}, "values": {"volume_Å3_per_atom": 9.82, "density_g_per_cm3": 5.66, "formation_energy_eV_per_atom": -1.54, "band_gap_eV": 0.64, "least_direct_gap_eV": 0.97, "magnetic_order": "antiferromagnetic", "net_spin_moment_μB_per_formula_unit": 0.0, "largest_atomic_spin_moment_μB": 1.82}, "notes_on_the_results": {"notes": ["Relaxed VO: space group Pmmn, 4 atoms in the primitive cell, 9.82 Å³ per atom, 5.66 g/cm³", "The crystal began in space group Fm-3m with 2 atoms in the primitive cell, and lost some of that symmetry.", "Neighbours: V has 6 O (4 at 2.14 and 2 at 2.18 Å) and 6 V (4 at 2.87 and 2 at 2.90 Å) [VO₆ octahedron, angles 84 to 97°]. O has 6 V (4 at 2.14 and 2 at 2.18 Å).", "Formation energy: −1.540 eV per atom, from bcc V (space group Im-3m) and O₂ molecules.", "Magnetism: antiferromagnetic, with no net moment. Spins are opposed in all of the V–V pairs at 2.87 Å and in all at 2.90 Å. The spins form (001) layers 1.1 to 1.8 Å apart, two up and two down. In the usual cubic axes of the undistorted crystal, they are (110) layers. The pairs that O bridges at over 140° are V–O–V at 4.23 Å (163°), all parallel; and V–O–V at 4.32 Å (179°), all opposed. The moments within atomic spheres, whose radii are about 0.4 of each atom's shortest bond and so grow with it, are V ±1.82 μB.", "This is the lowest state found from 16 collinear starts. On the structure relaxed from parallel spins, rougher runs with fewer k-points give the states these energies in meV per V, by the share of V–V pairs that are opposed: 2/3 at 3.06 Å and 1/3 at 4.33 Å, −386; 2/3 at 3.06 Å and none at 4.33 Å, −343; 7/12 at 3.06 Å and half at 4.33 Å, −319; this order (half at 3.06 Å and 2/3 at 4.33 Å), −307; half at 3.06 Å and all at 4.33 Å, −276; parallel, 0. With each relaxed and with the full k-points, this state lies 488 meV per V below parallel spins. The order that is lowest in the list ends 101 meV per V above this one. The list leaves out further states, from −203 up. In the list, the states at −343 and 0 are metals.", "Band gap (revPBE): 0.64 eV, indirect. The least direct gap is 0.97 eV. That is in the zone of the magnetic cell, which is twice as large as the crystal's primitive cell and folds its bands."]}, "run_times": {"this_calculation": ["The learned potential PET-OMat, first guess at the structure, which DFT may not use (2 atoms): 6 s on 4 vCPUs (AMD EPYC).", "revPBE single point, 23 runs: from 1 s (2 atoms, 10×10×10 k-mesh, spin-polarised, light settings) to 47 s (8 atoms, 256 k-points, spin-polarised, light settings) on 4 vCPUs (Intel Xeon), summing to 2.2 min.", "revPBE relaxation, 8 runs (spin-polarised): from 4 s (4 atoms, 500 k-points, 2 steps) to 49 s (8 atoms, 210 k-points, 12 steps) on 4 vCPUs, summing to 2.2 min.", "revPBE relaxation, 2 runs (8 atoms, 240 k-points, spin-polarised): 4 s (2 steps) and 14 s (11 steps) on 16 vCPUs (Intel Xeon).", "revPBE single point with band energies (8 atoms, 480 k-points, bands at 282 k-points, spin-polarised): 17 s on 16 vCPUs (Intel Xeon).", "revPBE single point with band energies, 2 runs (8 atoms, 480 k-points, spin-polarised): 10 s (bands at 17 k-points) and 12 s (bands at 51 k-points) on 4 vCPUs (Intel Xeon).", "Together these used 29 vCPU-minutes."]}}